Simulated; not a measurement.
{"formula": "Tl3UF7", "space_group": "Cm", "property": "orbital make-up of the electronic states", "method": {"name": "r²SCAN+U (U = 1 eV on uranium), with Löwdin's projections of the states", "program": "our DFT code", "known_error": "We haven't tested it with a U on an f shell, and without a U another choice of orbitals often changes a share by 10 to 60% of itself, and typically moves a centre by 0.1 eV, or by 0.3 for an early metal's d and 0.7 for a metal's p."}, "notes": ["Our DFT code projects the states on free atoms' orbitals, made orthogonal by Löwdin's method, and our own script averages over energy, so counts and shares are approximate.", "A shell's centre is the mean energy of the middle 80% of its filled states, over all its element's atoms, and its marks are the means around their 10% and 90% points. Its count includes its share of the bonds, so a formally empty shell has one too.", "What a shell has below the lowest energy that is counted, as in the 2s bands of N, O and F, is left out, so its count can be short.", "Energies are from the valence-band top, and states are counted down to −12 eV, or −17 for Tl 6s. A shell may have gaps between its marks, so its centre is a mean and needn't be a level. Weight in a distant band can pull a mark far out, and the centre too.", "The U lowers the filled states of the shell that it acts on and raises the empty ones, so these figures depend on its size.", "In reality the 5f states of U are much changed by spin–orbit coupling and by correlation, which are left out, so their figures are only a rough guide.", "The shares of the highest filled and the lowest empty state are means over any states that are degenerate with them. Those within 0.3 eV can differ, since a flatter band nearby can outweigh that state.", "The rest of the states lies in shells that aren't named, such as most elements' outer s, or in no orbital, as between the atoms. Most metals' empty p shells aren't projected on, so their neighbours' counts and shares take in part of that weight.", "The d shell of U is wide enough to take in part of the neighbours' states, so its weight in the filled states can be too high.", "These states are calculated without spin–orbit coupling, which would split Tl 6p.", "The remaining notes are on the crystal's structure and ground state.", "The ground state's moments on uranium are the spins alone, without the orbital moments that spin–orbit coupling brings. The real moments on uranium, and their order, may be quite different, or they may vanish.", "In our tests on UO₂, CeO₂ and CeF₃, the gap in r²SCAN+U was about 1 to 3 eV too narrow (against the measured gaps in Chen and Kaltsoyannis, J. Phys. Chem. C 126, 11426, 2022; Lukens et al., Chemical Science, 2023; and Itoh et al., Journal of Luminescence, 2009).", "With spin–orbit coupling a gap in r²SCAN+U is usually too narrow, so it needn't be nearer the real one than the gap without.", "r²SCAN+U can choose the wrong magnetic order, or give one to a crystal that really has none."], "caution": "The crystal's structure or ground state is in some doubt; see the notes after the results.", "values": {"filled_shells": {"Tl 6s": {"electrons_per_atom": 1.8, "centre_eV": -3.84, "lower_mark_eV": -6.4, "upper_mark_eV": -2.2}, "Tl 6p": {"electrons_per_atom": 0.4, "centre_eV": -4.79, "lower_mark_eV": -6.1, "upper_mark_eV": -2.7}, "U 6d": {"electrons_per_atom": 1.2, "centre_eV": -5.64, "lower_mark_eV": -6.4, "upper_mark_eV": -4.5}, "U 5f": {"electrons_per_atom": 2.6, "centre_eV": -1.11, "lower_mark_eV": -5.0, "upper_mark_eV": 0.0}, "F 2p": {"electrons_per_atom": 5.5, "centre_eV": -4.67, "lower_mark_eV": -6.0, "upper_mark_eV": -3.6}}, "shares_within_0.3_eV_of_the_valence_band_top_percent": {"U 5f": 91, "F 2p": 7, "Tl 6p": 1, "the rest": 1}, "shares_within_0.3_eV_of_the_conduction_band_bottom_percent": {"U 5f": 91, "F 2p": 6, "Tl 6p": 2, "the rest": 1}, "shares_of_the_highest_filled_state_percent": {"U 5f": 88, "F 2p": 10, "Tl 6s": 1, "the rest": 1}, "shares_of_the_lowest_empty_state_percent": {"U 5f": 89, "F 2p": 7, "Tl 6p": 2, "the rest": 2}, "other_spins_edge_below_the_valence_band_top_eV": 2.03, "other_spins_edge_above_the_conduction_band_bottom_eV": 0.36, "top_and_bottom_have_opposite_spins": false}, "structure": {"cell": {"a": 8.475, "b": 8.52, "c": 7.043, "beta": 117.89}, "sites": [["Tl", "2a", 0, 0, 0], ["Tl", "4b", 0.0129, 0.2447, 0.4789], ["U", "2a", 0.4629, 0, 0.9444], ["F", "2a", 0.1493, 0, 0.7623], ["F", "2a", 0.3701, 0, 0.1911], ["F", "2a", 0.6008, 0, 0.7414], ["F", "4b", 0.152, 0.3262, 0.1648], ["F", "4b", 0.3724, 0.2294, 0.7565]], "relaxed_in": "r²SCAN+U (U = 1 eV on uranium)", "starting_structure": "a calculated one from the Alexandria database"}, "ground_state": {"method": "r²SCAN+U", "program": "our DFT code", "energy_above_hull_meV_per_atom": 20, "magnetic_order": "ferromagnetic", "kind_of_order_is_decided_in_this_method": false}, "repeats": [{"of": "the analysis of the shells", "report": ["Our own script projected VASP's r²SCAN+U states of our DFT code's structure on free atoms' orbitals, made orthogonal by Löwdin's method, so counts and shares are approximate.", "VASP can't search for the lowest filling of the f orbitals, so it was started from the one that our DFT code found, and kept that.", "Filled states per atom, of the shells that this analysis covers, with their centre, and in brackets their mean energies around the 10% and the 90% mark: Tl 6s, 1.8 electrons at −3.91 eV (−6.44 to −2.28); Tl 6p, 0.4 electrons at −4.84 eV (−6.12 to −2.79); U 6d, 1.2 electrons at −5.69 eV (−6.45 to −4.59); U 5f, 2.6 electrons at −1.08 eV (−5.04 to −0.02); F 2p, 5.5 electrons at −4.73 eV (−6.03 to −3.63).", "Energies are from the valence-band top, and states are counted down to −12 eV, or −17 for Tl 6s. A shell may have gaps between its marks, and a little weight in a distant band can pull either one far out. The d shell of U is wide enough to take in part of its neighbours' states, so its count can be too high.", "In reality the 5f states of U are much changed by spin–orbit coupling and by correlation, which are left out, so their figures are only a rough guide.", "VASP's U acts on other orbitals than our DFT code's. In our tests on eleven crystals it gave the metal's d states 1 to 9 percentage points more of the valence edge, and in one the lowest empty state was another band's. It put the d states' centre up to 0.4 eV higher in the five where that was compared, and in two of those the anion's p centre 0.3 to 0.6 eV lower."]}, {"of": "the analysis of the band edges", "report": ["Our own script projected VASP's r²SCAN+U states of our DFT code's structure on free atoms' orbitals, made orthogonal by Löwdin's method, so counts and shares are approximate.", "VASP can't search for the lowest filling of the f orbitals, so it was started from the one that our DFT code found, and kept that.", "States within 0.3 eV of the valence-band top: 91% U 5f, 7% F 2p and 1% Tl 6p. The highest filled state itself is 88% U 5f, 9% F 2p and 1% Tl 6s.", "States within 0.3 eV of the conduction-band bottom: 89% U 5f, 6% F 2p and 3% Tl 6p. The lowest empty state itself is 89% U 5f, 6% F 2p and 2% Tl 6p.", "The analysis covers only Tl 6s, Tl 6p, U 6d, U 5f and F 2p, so any other shell, such as the s of U, counts among the other orbitals, however large its part.", "The other spin's edge lies 2.10 eV below the top and 0.27 eV above the bottom. The top and the bottom have the same spin.", "In reality the 5f states of U are much changed by spin–orbit coupling and by correlation, which are left out, so their figures are only a rough guide.", "VASP's U acts on other orbitals than our DFT code's. In our tests on eleven crystals it gave the metal's d states 1 to 9 percentage points more of the valence edge, and in one the lowest empty state was another band's. It put the d states' centre up to 0.4 eV higher in the five where that was compared, and in two of those the anion's p centre 0.3 to 0.6 eV lower."]}], "notes_on_the_results": {"notes": ["The remaining notes are on the crystal's structure and ground state.", "The magnetic order is undecided, since the lowest states are too close to rank with confidence.", "An order of the f orbitals strains the crystal by up to 0.9% and shifts atoms by up to 0.09 Å, which is averaged out in the structure that is given.", "The electrons with a U may settle in several states, and this is the lowest that a search found in this cell."]}, "run_times": {"this_property": ["Our DFT code, r²SCAN+U single point with density of states (11 atoms, 100 k-points, 900-point k-mesh for the density of states, spin-polarised): 1.9 min on 16 vCPUs (AMD EPYC)."]}}